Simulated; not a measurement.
{"formula": "La3BO3N2", "space_group": "Pnma", "property": "point defect", "of": {"defect": "N vacancy", "site": ["N", "4c", 0.2384, 0.25, 0.3002]}, "method": {"name": "HSE06 supercell at one k-point, with the atoms held where r²SCAN left them after a search in PBEsol, and corrected for its size", "program": "VASP 6.6.1, with our DFT code for the band gap and the permittivities, and pydefect 0.10.1 for the correction", "known_error": "Seven anion vacancies' levels were 0.5 eV from measured ones on average."}, "notes": ["The remaining notes are on the crystal's structure and ground state.", "The gap in r²SCAN is typically 20 to 30% too narrow, by our tests."], "caution": "Some of these results are doubtful; see the notes after them.", "values": {"host_band_gap_eV": 2.15, "stable_charges": [3, 2, 1, 0], "further_charges_may_be_stable": true, "transition_levels": [{"charges": "+3/+2", "above_valence_band_eV": 1.39, "below_conduction_band_eV": 0.76}, {"charges": "+2/+1", "above_valence_band_eV": 1.43, "below_conduction_band_eV": 0.72}, {"charges": "+1/0", "above_valence_band_eV": null, "below_conduction_band_eV": null}]}, "structure": {"cell": {"a": 12.721, "b": 3.706, "c": 11.029}, "sites": [["La", "4c", 0.1146, 0.25, 0.1101], ["La", "4c", 0.1275, 0.25, 0.7253], ["La", "4c", 0.3844, 0.25, 0.9172], ["B", "4c", 0.2902, 0.25, 0.4181], ["O", "4c", 0.4032, 0.25, 0.4211], ["O", "4c", 0.4464, 0.25, 0.7102], ["O", "4c", 0.4668, 0.25, 0.1102], ["N", "4c", 0.2329, 0.25, 0.5319], ["N", "4c", 0.2384, 0.25, 0.3002]], "relaxed_in": "r²SCAN", "starting_structure": "a calculated one from the Materials Project"}, "ground_state": {"method": "r²SCAN", "program": "our DFT code", "energy_above_hull_meV_per_atom": 7, "magnetic_order": "none"}, "notes_on_the_results": {"notes": ["Charges from +3 to +1 were calculated, in a supercell of 108 atoms whose images lie 11.0 Å apart. There, at one mean-value k-point, away from Γ, VASP relaxed six defect structures with PBEsol, and then, with r²SCAN, the best at each charge that the defect held. A relaxation stops, often at its first step in the second functional, once it is predicted to gain under 4 meV more in the first or 8 meV in the second, and that gain is counted. One that runs out of steps may have up to 50 meV left. The size correction (after Kumagai and Oba) uses a static permittivity of 23 to 28 by axis. Of two sites it is on the one that is lowest at a charge of +3, by 0.01 eV in PBEsol. Its other charges were started only there, and on another site its levels may differ.", "VASP then ran HSE06 on three of the defect's structures and on the perfect cell, with the atoms held. Those are the states that were stable in r²SCAN or might become so, and the hybrid hasn't tested any other charge. The valence-band top is the perfect cell's highest level, moved by r²SCAN's step from its k-point to the true top, and the gap of 2.1 eV is HSE06's by our DFT code.", "As the Fermi level rises through the gap, the defect's charge goes from +3 to +2, then +1, then 0. (+3/+2) lies 1.39 eV above the valence-band top and 0.76 eV below the conduction-band bottom. (+2/+1) lies 1.43 eV above the valence-band top and 0.72 eV below the conduction-band bottom. (+1/0) isn't settled: at a charge of 0, its electron might trap itself in so polar a crystal, and no distortion that would trap it was calculated. It isn't known whether the defect can turn negative.", "Counting from the valence-band top, the study from r²SCAN's energies, in the same gap, has (+3/+2) at 1.30 eV; (+2/+1) at 1.43 eV; (+1/0) not settled.", "At a charge of +3, its nearest B (at first 1.46 Å away) moves about 0.35 Å outwards. At a charge of +2, with one unpaired electron and 61% of the atoms' spin on one N, one B and one O, its nearest B (at first 1.46 Å away) moves about 0.15 Å outwards. At a charge of +1, its nearest B (at first 1.46 Å away) moves by under 0.05 Å on average.", "Much of the conduction-band bottom lies on La, whose 4f levels r²SCAN misplaces, so the defect's levels are less sure than usual.", "The study in r²SCAN has these doubts, which the hybrid hasn't tested. With the Fermi level at the valence-band top, O on N's site and a distant vacancy of O together cost 1.7 eV less, so there this vacancy may turn into such a pair.", "The charge +2 is stable by only 0.02 eV, which is within this method's error, so it may not be stable at all."]}, "run_times": {"this_property": ["Our DFT code, r²SCAN single point (36 atoms, 20 k-points): 28 s on 4 vCPUs (AMD EPYC).", "Our DFT code, HSE06 single point (36 atoms, 32 k-points): 4.6 min on 32 vCPUs (AMD EPYC).", "Our DFT code, r²SCAN single point with band energies (36 atoms, 48 k-points, bands at 4 k-points): 15 s on 16 vCPUs (AMD EPYC).", "Our DFT code, r²SCAN DFPT Γ-point phonons, permittivity and Born charges with their ground state (36 atoms, 60 k-points, further k-points of its own for the field's response): 5.7 min on 16 vCPUs (AMD EPYC).", "pydefect, finite-size charge corrections, 12 runs: 2 to 4 s each on 4 vCPUs (AMD EPYC), summing to 37 s.", "Its runs, timed or not, include those on the perfect crystal, and the semilocal search for the defect's structures."]}}